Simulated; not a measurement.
{"formula": "Ca5Zn2N", "space_group": "Pnma", "property": "relaxed structure and formation energy", "method": {"name": "r²SCAN", "program": "dft", "known_error": "On alloys and other crystals with few anions or none in our tests, it missed measured formation enthalpies by 0.05 eV per atom and volumes by 1.5% on average. Its competing phases and elements may have used any of our builds. Put on one zero, their energies agreed within 0.13 meV per atom in nine of ten, but about one magnetic run in fifty ended in another state."}, "notes": ["A learned potential took the relaxation's first steps, and DFT finished it. No distortion of lower symmetry was looked for, except any that an order of spins or orbitals brings, so the crystal may be unstable against one.", "The hull is built from a list of measured and predicted phases of these elements, in the same method. Most of those were relaxed by a learned potential and then loosely by DFT, which in a few left the potential's cell as it was.", "The states at the Fermi level are averaged over about 0.1 eV.", "A label such as Ca1 counts that element's sites, in the structure's order.", "The formation energy is relative to fcc Ca, hcp Zn and N₂ molecules.", "Our list of phases has no other structure of this formula, so none was compared."], "caution": "Some of these results are doubtful; see the notes after them.", "structure": {"cell": {"a": 9.015, "b": 6.813, "c": 13.642}, "sites": [["Ca", "4a", 0, 0, 0], ["Ca", "4c", 0.0522, 0.25, 0.2067], ["Ca", "4c", 0.2706, 0.25, 0.884], ["Ca", "8d", 0.1569, 0.5001, 0.6042], ["Zn", "4c", 0.2025, 0.25, 0.4088], ["Zn", "4c", 0.4641, 0.25, 0.7081], ["N", "4c", 0.1781, 0.25, 0.0544]], "relaxed_in": "r²SCAN", "before_relaxation": {"source": "a calculated one from the Alexandria database", "space_group": "Pnma", "cell": {"a": 9.002, "b": 6.856, "c": 13.842}, "sites": [["Ca", "4a", 0, 0, 0], ["Ca", "4c", 0.051, 0.25, 0.2057], ["Ca", "4c", 0.2728, 0.25, 0.8855], ["Ca", "8d", 0.1546, 0.5011, 0.6042], ["Zn", "4c", 0.1969, 0.25, 0.4095], ["Zn", "4c", 0.4651, 0.25, 0.7078], ["N", "4c", 0.1784, 0.25, 0.055]]}}, "values": {"formation_energy_eV_per_atom": -0.396, "energy_above_hull_meV_per_atom": 67, "cohesive_energy_eV_per_atom": 2.66, "band_gap_eV": 0.0, "states_at_fermi_level_per_eV_per_atom": 0.43, "unenhanced_sommerfeld_coefficient_mJ_per_K2_per_mol_of_atoms": 1.02, "density_g_per_cm3": 2.74, "volume_Å3_per_atom": 26.18, "magnetic_order": "ferrimagnetic", "kind_of_order_is_decided_in_this_method": false, "net_moment_μB_per_formula_unit": 0.0, "dimensions_of_bonding": 3, "is_polar": false, "nearest_neighbours_Å": {"Ca–N": 2.36, "Ca–Zn": 2.97}, "neighbours": {"Ca1": "2 N at 2.46 Å (180° apart), 4 Zn (2 at 3.33 and 2 at 3.41 Å) and 8 Ca at 3.33 to 3.41 Å", "Ca2": "1 N at 2.37 Å, 4 Zn (1 at 3.07, 2 at 3.41 and 1 at 3.52 Å) and 4 Ca (2 at 3.33 and 2 at 3.43 Å)", "Ca3": "1 N at 2.47 Å, 4 Zn (1 at 2.97, 1 at 3.03 and 2 at 3.43 Å) and 2 Ca at 3.37 Å", "Ca4": "1 N at 2.36 Å, 4 Zn at 3.19 to 3.66 Å and 6 Ca at 3.40 to 3.62 Å", "Zn1": "10 Ca at 3.07 to 3.66 Å", "Zn2": "10 Ca at 2.97 to 3.55 Å", "N": "6 Ca at 2.36 to 2.47 Å [NCa₆ octahedron, angles 86 to 93°]"}, "lowest_mixture_of_other_formulas": [{"formula": "Ca5Zn3", "space_group": "I4/mcm", "share_of_atoms": 0.5, "formation_energy_eV_per_atom": -0.191, "structure_is_from": "the Materials Project"}, {"formula": "Ca2N", "space_group": "R-3m", "share_of_atoms": 0.375, "formation_energy_eV_per_atom": -0.897, "structure_is_from": "the Materials Project"}, {"formula": "CaZn", "space_group": "Pnma", "share_of_atoms": 0.125, "formation_energy_eV_per_atom": -0.252, "structure_is_by_analogy": true}], "energy_above_that_mixture_meV_per_atom": 67}, "notes_on_the_results": {"notes": ["The magnetic order is undecided, since the lowest states are too close to rank with confidence. DFT often gives a metal weak moments that the real one lacks, so this one's may not be real."]}, "run_times": {"relaxation_and_ground_state": ["The learned potential PET-MAD, first guess at the structure, which DFT may not use (32 atoms): 18 s on 4 vCPUs (AMD EPYC).", "r²SCAN single point (32 atoms, 12 k-points, spin-polarised): 2.4 min on 4 vCPUs (Intel Xeon).", "r²SCAN single point, 11 runs: from 19 s (32 atoms, 48 k-points, light settings) to 4.9 min (32 atoms, 108 k-points, spin-polarised) on 16 vCPUs (Intel Xeon), summing to 26 min.", "r²SCAN relaxation (32 atoms, 48 k-points, spin-polarised, 5 steps): 4.0 min on 16 vCPUs (Intel Xeon).", "r²SCAN single point with band energies (32 atoms, 108 k-points, bands at 80 k-points, spin-polarised): 5.5 min on 16 vCPUs (Intel Xeon).", "Together these used 9.6 vCPU-hours."]}}